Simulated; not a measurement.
{"formula": "TlPb2PuCl8", "space_group": "Pmmm", "property": "refractive index and optical absorption", "method": {"name": "r²SCAN+rVV10 by independent particles, moved to HSE06's gap, without excitons, local fields, phonons or spin–orbit coupling", "program": "dft", "known_error": "We have no test on magnets, and in our tests on 54 other crystals with direct gaps over 1.2 eV, it missed the refractive index measured below the gap by 3% on average."}, "notes": ["Spin–orbit coupling, which is left out, splits a partly filled f shell, and may change the gap and this spectrum markedly.", "The onsets share the error of HSE06's gap. We have no test on such magnets, and in our tests on four magnetic dioxides of actinides HSE06 missed the measured gap by 0.3 eV on average.", "Coordinates of k are in the reciprocal axes of the conventional cell.", "The remaining notes are on the crystal's structure and ground state.", "A partly filled 5f shell has several states in r²SCAN, and a calculation can end in one that is up to 0.1 eV per atom above the lowest, with another gap and another ranking of the magnetic orders.", "r²SCAN puts the filled 5f levels of plutonium too high and the empty ones too low, so the real gap may be much wider than r²SCAN's, as it was by 1.5 to 2 eV in our tests of three dioxides.", "r²SCAN+rVV10 can choose the wrong magnetic order, or give one to a crystal that really has none."], "caution": "Some of these results are doubtful; see the notes after them.", "structure": {"cell": {"a": 4.977, "b": 7.041, "c": 9.696}, "sites": [["Tl", "1a", 0, 0, 0], ["Pb", "2t", 0.5, 0.5, 0.2404], ["Pu", "1c", 0, 0, 0.5], ["Cl", "2o", 0.5, 0.2668, 0], ["Cl", "2p", 0.5, 0.2248, 0.5], ["Cl", "4u", 0, 0.2532, 0.2759]], "relaxed_in": "r²SCAN+rVV10", "starting_structure": "a calculated one from the Alexandria database"}, "values": {"refractive_index_at_long_wavelengths": 1.91, "electronic_permittivity": 3.65, "refractive_index_at_589_nm": 1.95, "refractive_index_at_589_nm_by_polarisation": {"along a": 1.93, "along b": 1.95, "along c": 1.95}, "birefringence_at_long_wavelengths": 0.02, "birefringence_at_589_nm": 0.022, "abbe_number": 37, "onset_of_direct_absorption_at_1_per_μm_eV": 4.98, "onset_above_band_gap_eV": 1.81, "onset_of_direct_absorption_at_10_per_μm_eV": 5.97, "direct_absorption_at_589_nm_per_μm": 0, "efficiency_of_an_ideal_solar_cell_0.5_μm_thick_by_direct_absorption_percent": 0.2}, "ground_state": {"method": "r²SCAN+rVV10", "program": "dft", "energy_above_hull_meV_per_atom": 53, "magnetic_order": "ferromagnetic", "kind_of_order_is_decided_in_this_method": false}, "notes_on_the_results": {"notes": ["Every transition is moved up by 2.24 eV, which makes the least direct gap 3.19 eV, as in HSE06. The band gap in HSE06 is 3.16 eV, and without phonons nothing is absorbed between the two.", "The transition across r²SCAN+rVV10's least direct gap, at the zone-boundary point k = (0, 0.5, 0), is forbidden or nearly so: its Kane energy 2|p|²/m is under 0.01 eV. No transition at that point up to 3.0 eV higher has a mean Kane energy of 1 eV.", "Direct absorption that is under 1 per μm, but can still matter in a thick piece, begins at the least direct gap of 3.19 eV.", "Some polarisation reaches 1 per μm at 3.56 eV, but from 3.58 to 4.28 eV none does, and only at 5.17 eV do they all. By axis, it is first reached at 5.17 eV along a, 4.97 eV along b and 3.56 eV along c. In between, the strongest absorption falls back to 0.00 per μm, at 4.03 eV.", "Up to 10 eV, the mean ε₂, smoothed by 0.1 eV, has peaks of 1.1 at 6.1 eV, 7.4 at 8.0 eV and 6.7 at 8.9 eV.", "Sunlight (AM1.5G) offers 1.2 mA/cm² above the band gap of 3.16 eV, of which a film 500 nm thick on a mirror, with no reflection at its front, absorbs 0.1. With only the radiative loss of a perfect absorber with that gap, a film's efficiency would be 0.2%. That is as uncertain as the absorption near the edge.", "The shift exceeds the gap that it corrects, so the strength of the absorption near the edge is uncertain. Where that absorption is strong, the index is uncertain too, even at long wavelengths. In a magnet one shift for all transitions is crude, and those within an ion's own shell, which colour many such crystals, are missing. With Tl, Pb and Pu, spin–orbit coupling could lower the edge by anything from almost nothing to about 1.2 eV, and no value from this spectrum is corrected for that. If p, d or f levels of Tl, Pb and Pu form a band edge, spin–orbit coupling mixes them, which can brighten a weak or forbidden transition, though not one that parity forbids, and can shrink the spread between polarisations. r²SCAN+rVV10 misplaces the f levels of Pu, so the transitions from or to them are unreliable.", "A weaker band lies below the main absorption, and the onset at 1 per μm may be either's.", "The remaining notes are on the crystal's structure and ground state.", "The crystal's relaxation moved far from the starting structure.", "The crystal's relaxation began in space group P2/m with 12 atoms in the primitive cell, and ended within 0.03 Å of the higher symmetry of space group Pmmm.", "The ground state's moments on plutonium are the spins alone, without the orbital moments that spin–orbit coupling brings. The real moments on plutonium, and their order, may be quite different, or they may vanish.", "The magnetic order is undecided, since the lowest states are too close to rank with confidence."]}, "run_times": {"this_property": ["HSE06 single point with band energies, 2 runs (12 atoms, 24 k-points, bands at 4 k-points, spin-polarised): 3.9 to 4.0 min each on 16 vCPUs.", "PBEsol+U single point, 2 runs (12 atoms, 12 k-points, spin-polarised): 21 s each on 4 vCPUs (Intel Xeon).", "PBEsol+U search for the lowest filling of the orbitals (12 atoms, 12 k-points, spin-polarised, light settings): 46 s on 4 vCPUs (Intel Xeon).", "r²SCAN+rVV10 single point with independent-particle optics, 2 runs (12 atoms, 120 k-points, spin-polarised): 71 s (1 k-point for the optics, 31 empty bands) and 10 min (73 empty bands, k·p interpolation between the k-points) on 16 vCPUs (Intel Xeon).", "Together these used 5.2 vCPU-hours."]}}